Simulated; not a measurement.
{"formula": "Ti2NbPt3", "space_group": "Imma", "property": "magnetic moments under pressure", "method": {"name": "r²SCAN, from cells of slightly less and more volume with the shape and atoms relaxed, at 0 K", "program": "dft", "known_error": "In our tests of r²SCAN on three strongly magnetic metals, the net moment's fall with pressure was within 12% of the measured one in two of them, but three times too small in YFe₂, and in 29 crystals whose d ln m/d ln V was 1 or more, another meta-GGA found no magnetic order in half, and typically differed by a factor of two in the rest."}, "notes": ["The values leave out spin–orbit coupling.", "The remaining notes are on the crystal's structure and ground state.", "r²SCAN can give a metal moments that are too large, or that the real one lacks, and can choose the wrong order."], "caution": "The crystal's structure or ground state is in some doubt; see the notes after the results.", "structure": {"cell": {"a": 3.974, "b": 7.925, "c": 11.9}, "sites": [["Ti", "4e", 0, 0.25, 0.165], ["Ti", "4e", 0, 0.25, 0.5056], ["Nb", "4e", 0, 0.25, 0.8291], ["Pt", "4a", 0, 0, 0], ["Pt", "8h", 0, 0.0083, 0.3342]], "relaxed_in": "r²SCAN", "starting_structure": "a calculated one from the Alexandria database"}, "values": {"log_moment_slope_with_log_volume": 2.62, "hydrostatic_bulk_modulus_GPa": 219}, "ground_state": {"method": "r²SCAN", "program": "dft", "energy_above_hull_meV_per_atom": 21, "magnetic_order": "ferromagnetic", "kind_of_order_is_decided_in_this_method": false}, "notes_on_the_results": {"notes": ["With 2% less and more volume (steps of 0.02 in ln V), and the shape and atoms relaxed, in the same magnetic order, the pressure changes by +4.57 and −4.17 GPa, which is a bulk modulus of 219 GPa. Each 1% of volume changes a by 0.37%, b by 0.27% and c by 0.35%.", "The integral of the spin density's size, which is 0.22 μB per atom, changes by −5.55% when squeezed and by +4.92% when stretched, so d ln m/d ln V is 2.62. The net moment changes by −0.051 and +0.044 μB per formula unit.", "The remaining notes are on the crystal's structure and ground state.", "The magnetic order is undecided, since the lowest states are too close to rank with confidence."]}, "run_times": {"this_property": ["r²SCAN relaxation in a fixed cell, 6 runs (12 atoms, 540 k-points, spin-polarised): from 28 s (1 step) to 2.1 min (3 steps) on 16 vCPUs (Intel Xeon), summing to 7.2 min."]}}